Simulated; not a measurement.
{"formula": "WMnFe4", "space_group": "F-43m", "property": "relaxed structure and formation energy", "method": {"name": "r²SCAN", "program": "dft", "known_error": "On magnetic metals in our tests, it missed measured formation enthalpies by 0.08 eV per atom and volumes by 2% on average. Its competing phases and elements may have used any of our builds. Put on one zero, their energies agreed within 0.13 meV per atom in nine of ten, but about one magnetic run in fifty ended in another state."}, "notes": ["A learned potential took the relaxation's first steps, and DFT finished it. No distortion of lower symmetry was looked for, except any that an order of spins or orbitals brings, so the crystal may be unstable against one.", "The values with spin–orbit coupling rest on a further run, with no atom moved and the spins started along c. All the others leave it out.", "The hull is built from a list of measured and predicted phases of these elements, in the same method. Most of those were relaxed by a learned potential and then loosely by DFT, which in a few left the potential's cell as it was.", "In our tests the cohesive energies of 22 transition metals missed by 0.4 eV per atom on average, and a compound carries its elements' errors in proportion.", "The states at the Fermi level are averaged over about 0.1 eV.", "The formation energy is relative to bcc W, antiferromagnetic δ-Mn (lower in r²SCAN than its usual form) and ferromagnetic bcc Fe.", "Our list of phases has no other structure of this formula, so none was compared.", "r²SCAN puts the magnetic metals Cr, Fe and Co too low in energy beside many of their compounds, so one that has been made can seem unstable, most of all where that element is among its competing phases. In our tests, the formation energies of CoSb, Co₂P, Zr₂Co, HfCo₂, FeGe, FeSi and Cr₃Si lay about 0.1 to 0.2 eV per atom above measured ones, but those of Pt's alloys with Cr or Fe (CrPt₃, FePt, FePt₃ and Fe₃Pt) lay about as far below.", "The magnetic orders were compared without spin–orbit coupling, which is strong on W, and can change which is lowest.", "r²SCAN can give a metal moments that are too large, or that the real one lacks, and can choose the wrong order."], "values": {"formation_energy_eV_per_atom": 0.081, "energy_above_hull_meV_per_atom": 81, "cohesive_energy_eV_per_atom": 4.9, "band_gap_eV": 0.0, "states_at_fermi_level_per_eV_per_atom": 0.6, "unenhanced_sommerfeld_coefficient_mJ_per_K2_per_mol_of_atoms": 1.42, "density_g_per_cm3": 10.14, "volume_Å3_per_atom": 12.62, "magnetic_order": "ferrimagnetic", "kind_of_order_is_decided_in_this_method": true, "net_moment_μB_per_formula_unit": 12.13, "formation_energy_with_spin_orbit_eV_per_atom": 0.087, "band_gap_with_spin_orbit_eV": 0.0, "states_at_fermi_level_with_spin_orbit_per_eV_per_atom": 0.61, "dimensions_of_bonding": 3, "is_polar": false, "nearest_neighbours_Å": {"Fe–Fe": 2.37, "Mn–Fe": 2.78, "W–Fe": 2.78}, "neighbours": {"W": "12 Fe at 2.78 Å and 4 Mn at 2.91 Å", "Mn": "12 Fe at 2.78 Å and 4 W at 2.91 Å", "Fe": "6 Fe (3 at 2.37 and 3 at 2.38 Å), 3 Mn at 2.78 Å and 3 W at 2.78 Å [icosahedron]"}, "lowest_mixture_of_other_formulas": [{"formula": "Fe", "share_of_atoms": 0.667}, {"formula": "Mn", "share_of_atoms": 0.167}, {"formula": "W", "share_of_atoms": 0.167}], "energy_above_that_mixture_meV_per_atom": 81}, "structure": {"cell": {"a": 6.716}, "sites": [["W", "4a", 0, 0, 0], ["Mn", "4c", 0.25, 0.25, 0.25], ["Fe", "16e", 0.6248, 0.6248, 0.6248]], "relaxed_in": "r²SCAN", "before_relaxation": {"source": "a calculated one from the Alexandria database", "space_group": "F-43m", "cell": {"a": 6.638}, "sites": [["W", "4a", 0, 0, 0], ["Mn", "4c", 0.25, 0.25, 0.25], ["Fe", "16e", 0.6247, 0.6247, 0.6247]]}}, "run_times": {"relaxation_and_ground_state": ["The learned potential PET-OMat, first guess at the structure, which DFT may not use (6 atoms): 8 s on 4 vCPUs (Intel Xeon).", "r²SCAN single point, 2 runs (6 atoms, spin-polarised): 10 s (5×5×5 k-mesh) and 25 s (9×9×9 k-mesh, light settings) on 4 vCPUs (Intel Xeon).", "r²SCAN relaxation (6 atoms, 8×8×8 k-mesh, spin-polarised, 5 steps): 13 s on 4 vCPUs (AMD EPYC).", "r²SCAN relaxation, 2 runs (12 atoms, 256 k-points, spin-polarised): 16 s (6 steps) and 28 s (7 steps) on 16 vCPUs (AMD EPYC).", "r²SCAN single point, 8 runs (spin-polarised): from 8 s (6 atoms, 9×9×9 k-mesh, light settings) to 34 s (12 atoms, 432 k-points, light settings) on 4 vCPUs, summing to 2.5 min.", "r²SCAN single point, 5 runs (12 atoms, spin-polarised): from 8 s to 28 s (both of those: 432 k-points, light settings) on 16 vCPUs (AMD EPYC), summing to 80 s.", "r²SCAN single point with band energies (6 atoms, 11×11×11 k-mesh, bands at 108 k-points, spin-polarised): 25 s on 4 vCPUs (AMD EPYC).", "r²SCAN single point with density of states (6 atoms, 6×6×6 k-mesh, 12×12×12 k-mesh for the density of states, spin-polarised): 16 s on 4 vCPUs (AMD EPYC).", "r²SCAN+SOC single point with density of states (6 atoms, 6×6×6 k-mesh, 12×12×12 k-mesh for the density of states): 20 s on 16 vCPUs (AMD EPYC).", "Together these used 55 vCPU-minutes."]}}